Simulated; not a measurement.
{"formula": "SrZnGa2Si", "space_group": "Imm2", "property": "relaxed structure and formation energy", "method": {"name": "r²SCAN", "program": "dft", "known_error": "On alloys and other crystals with few anions or none in our tests, it missed measured formation enthalpies by 0.05 eV per atom and volumes by 1.5% on average. Its competing phases and elements may have used any of our builds. Put on one zero, their energies agreed within 0.13 meV per atom in nine of ten, but about one magnetic run in fifty ended in another state."}, "notes": ["A learned potential took the relaxation's first steps, and DFT finished it. No distortion of lower symmetry was looked for, except any that an order of spins or orbitals brings, so the crystal may be unstable against one.", "The hull is built from a list of measured and predicted phases of these elements, in the same method. Most of those were relaxed by a learned potential and then loosely by DFT, which in a few left the potential's cell as it was.", "The states at the Fermi level are averaged over about 0.1 eV.", "A label such as Ga1 counts that element's sites, in the structure's order.", "The formation energy is relative to fcc Sr (ferromagnetic in r²SCAN, unlike the real metal; the moments lower that metal by about 8 meV per Sr atom), hcp Zn, α-Ga and diamond Si.", "Our list of phases has no other structure of this formula, so none was compared."], "values": {"formation_energy_eV_per_atom": -0.391, "energy_above_hull_meV_per_atom": 29, "cohesive_energy_eV_per_atom": 3.11, "band_gap_eV": 0.0, "states_at_fermi_level_per_eV_per_atom": 0.2, "unenhanced_sommerfeld_coefficient_mJ_per_K2_per_mol_of_atoms": 0.48, "density_g_per_cm3": 5.32, "volume_Å3_per_atom": 20.01, "magnetic_order": "none", "dimensions_of_bonding": 3, "is_polar": true, "nearest_neighbours_Å": {"Ga–Si": 2.46, "Zn–Si": 2.57, "Ga–Ga": 2.58, "Sr–Si": 3.34}, "neighbours": {"Sr": "4 Si at 3.34 Å, 8 Ga (4 at 3.34, 2 at 3.37 and 2 at 3.43 Å) and 4 Zn (2 at 3.39 and 2 at 3.41 Å) [1 more Si at 3.96 Å]", "Zn": "2 Si at 2.57 Å, 6 Ga (2 at 2.60 and 4 at 3.11 Å) and 4 Sr (2 at 3.39 and 2 at 3.41 Å)", "Ga1": "1 Si at 2.46 Å, 2 Ga at 2.58 Å, 2 Zn at 2.60 Å and 4 Sr at 3.34 Å", "Ga2": "2 Ga at 2.58 Å, 2 Si at 2.59 Å, 4 Zn at 3.11 Å and 4 Sr (2 at 3.37 and 2 at 3.43 Å) [distorted cuboctahedron]", "Si": "3 Ga (1 at 2.46 and 2 at 2.59 Å), 2 Zn at 2.57 Å and 4 Sr at 3.34 Å [1 more Sr at 3.96 Å]"}, "lowest_mixture_of_other_formulas": [{"formula": "SrGa4", "space_group": "I4/mmm", "share_of_atoms": 0.5, "formation_energy_eV_per_atom": -0.479, "structure_is_from": "the Materials Project"}, {"formula": "SrZn2Si2", "space_group": "I4/mmm", "share_of_atoms": 0.5, "formation_energy_eV_per_atom": -0.361, "structure_is_by_analogy": true}], "energy_above_that_mixture_meV_per_atom": 29}, "structure": {"cell": {"a": 4.35, "b": 4.433, "c": 10.374}, "sites": [["Sr", "2a", 0, 0, 0], ["Zn", "2b", 0, 0.5, 0.2496], ["Ga", "2a", 0, 0, 0.3808], ["Ga", "2b", 0, 0.5, 0.7476], ["Si", "2a", 0, 0, 0.6179]], "relaxed_in": "r²SCAN", "before_relaxation": {"source": "a calculated one from the Alexandria database", "space_group": "Imm2", "cell": {"a": 4.415, "b": 4.432, "c": 10.511}, "sites": [["Sr", "2a", 0, 0, 0], ["Zn", "2b", 0, 0.5, 0.2486], ["Ga", "2a", 0, 0, 0.3821], ["Ga", "2b", 0, 0.5, 0.7488], ["Si", "2a", 0, 0, 0.6188]]}}, "notes_on_the_results": {"notes": ["No moments survive from a start with parallel spins.", "Its electrons could fill whole bands, but these overlap the next by at least 1.01 eV."]}, "run_times": {"relaxation_and_ground_state": ["The learned potential PET-MAD, first guess at the structure, which DFT may not use (5 atoms): 10 s on 4 vCPUs (AMD EPYC).", "r²SCAN single point, 4 runs (5 atoms): from 9 s (120 k-points, spin-polarised) to 18 s (864 k-points) on 4 vCPUs (AMD EPYC), summing to 53 s.", "r²SCAN relaxation (5 atoms, 432 k-points, 6 steps): 24 s on 4 vCPUs (AMD EPYC).", "r²SCAN relaxation (5 atoms, 864 k-points, 6 steps): 15 s on 16 vCPUs (AMD EPYC).", "r²SCAN single point with band energies (5 atoms, 480 k-points, bands at 348 k-points): 23 s on 4 vCPUs (AMD EPYC).", "Together these used 11 vCPU-minutes."]}}